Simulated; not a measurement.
{"material": "amorphous Al₅₆Zr₃₉Ta₅ oxide", "nominal_atomic_percent": {"Al": 20.4, "O": 63.57, "Ta": 1.82, "Zr": 14.21}, "how_its_cells_were_made": "The learned potential PET-MAD-S 1.6 cooled 6 melts of about 99 atoms (starting temperature 3200 to 4200 K) at 69 to 91 K/ps, with its pressure corrected to DFT's, to 45% of their starting temperature, and then to 300 K in a few ps. VASP, in r²SCAN+rVV10 without spin, then relaxed each glass's atoms and volume at 0 K. Springs kept the hot anions from pairing. So fast a quench leaves more disorder than a real glass has, and the composition may really crystallise or unmix.", "cells": 6, "density": {"method": "The volume that VASP's r²SCAN+rVV10 gave after the learned potential's quench.", "known_error": "It was 4% from the measured density (root mean square) in 45 oxide glasses and dense films.", "g_per_cm3": 4.61}, "thermal_conductivity": {"method": "Calculated by the harmonic theory of Allen and Feldman, in r²SCAN+rVV10 without spin, by our plane-wave PAW DFT code. That relaxed each cell's atoms again at its volume, to 0.003 eV/Å, and found its force constants by perturbation theory, at 500 eV and Γ. They were interpolated to 4×4×4 wavevectors, with the long-ranged forces of the Born charges. A mode's diffusivity sums its couplings to the others by the heat flux, and we gave that sum's delta function a Gaussian's standard deviation of 1.3 to 1.4 meV, which is four spacings of the lower half of the modes. The modes have Bose–Einstein statistics, and the structure is frozen at every temperature. Anharmonicity, the long free paths of sound waves, any electrons' heat and a film's interfaces are left out.", "known_error": "It usually reads low, and it failed its check on films. For about 55 bulk oxide glasses at room temperature, it gave a median 0.8 of the measured value, and 0.65 to 1.1 for eight in ten. About a quarter of those were measured as diffusivities, which we multiplied by our own heat capacities. For 19 oxide and nitride films the median was 0.8 too, but that range was 0.5 to 1.6, and it predicted the changes between one laboratory's films no better than assuming none. In–Zn and In–Ga–Zn oxides read 0.45 to 0.75, and no oxide of Hf or Zr could be checked. Other temperatures are nearly unchecked, and the cold values can be much lower still, as Si₃N₄'s was at 100 K.", "numerical_tests": "In tests on three to fourteen oxide cells each, other k-points, a higher cutoff or HSE06 moved the value at 300 K by under 2%. Twice the atoms moved Al₂O₃'s by 2%, and SiO₂'s by −1 ± 8%. VASP's force constants, with our own sum, agreed within 3% in two cells.", "at_300_k_w_per_m_k": 1.1, "its_standard_error_over_the_cells": 0.02, "by_cell_at_300_k_w_per_m_k": {"1": 1.15, "2": 1.12, "3": 1.12, "4": 1.07, "5": 1.09, "6": 1.05}, "thermal_diffusivity_at_300_k_mm2_per_s": 0.44, "by_temperature_w_per_m_k": {"100 K": 0.462, "150 K": 0.694, "200 K": 0.872, "250 K": 1.0, "300 K": 1.1, "400 K": 1.22, "500 K": 1.29, "600 K": 1.34}}, "minimum_thermal_conductivity": {"method": "Cahill and Pohl's formula, for comparison, with the speeds of sound from Voigt's averages of VASP's r²SCAN+rVV10 elastic constants. For those a learned potential proposed how the ions follow a strain.", "known_error": "For about 75 oxides and nitrides, the value at 300 K was a median 1.0 times the measured one, and 0.7 to 1.6 for eight in ten. Such cells' Young's moduli average about a fifth under the measured ones, so the speeds are probably a tenth low.", "longitudinal_and_transverse_speeds_km_per_s": [6.5, 3.47], "at_300_k_w_per_m_k": 1.2, "at_high_temperature_w_per_m_k": 1.5}, "thermodynamics": {"method": "Our harmonic sums over the same r²SCAN+rVV10 modes of our DFT code, at constant volume.", "known_error": "They weren't checked against measurements. They leave out anharmonicity, expansion, the glass transition and the configurational entropy.", "heat_capacity_j_per_g_k": {"100 K": 0.181, "150 K": 0.3, "200 K": 0.402, "250 K": 0.481, "300 K": 0.542, "400 K": 0.623, "500 K": 0.671, "600 K": 0.7}, "vibrational_entropy_at_300_k_j_per_k_and_mole_of_atoms": 15.7, "zero_point_energy_mev_per_atom": 80.5}, "vibrations": {"method": "Our sums over the same harmonic r²SCAN+rVV10 modes and Allen–Feldman diffusivities of our DFT code, with the cells pooled. A participation ratio is 1 where all atoms share a mode's energy equally.", "known_error": "They weren't checked against measurements. In four cells of various glasses, VASP's wavenumbers agreed within about 5 cm⁻¹ (root mean square). So small a cell describes the lowest band poorly, and overstates a localised mode's participation ratio.", "columns": ["per cent of the modes", "their mean diffusivity in mm²/s", "per cent of the conductivity at 300 K", "their mean participation ratio at Γ", "per cent of the infrared intensity at Γ, by the Born charges of every cell"], "by_wavenumber_per_cm": {"0 to 50": [0.6, 1.805, 3.4, 0.2, 0.1], "50 to 100": [3.7, 0.715, 8.6, 0.23, 0.6], "100 to 150": [6.3, 0.582, 11.7, 0.28, 1.5], "150 to 200": [7.5, 0.513, 11.9, 0.37, 2.2], "200 to 250": [7.7, 0.477, 11.0, 0.44, 4.3], "250 to 300": [8.1, 0.443, 10.1, 0.46, 5.7], "300 to 350": [7.4, 0.412, 8.2, 0.47, 6.6], "350 to 400": [7.2, 0.399, 7.2, 0.46, 9.2], "400 to 450": [7.1, 0.387, 6.5, 0.43, 9.3], "450 to 500": [7.1, 0.361, 5.5, 0.41, 10.0], "500 to 550": [6.5, 0.333, 4.3, 0.38, 9.6], "550 to 600": [5.6, 0.314, 3.2, 0.36, 9.0], "600 to 650": [4.9, 0.292, 2.3, 0.33, 7.9], "650 to 700": [4.5, 0.283, 1.8, 0.31, 5.6], "700 to 750": [4.1, 0.288, 1.5, 0.28, 5.7], "750 to 800": [3.9, 0.266, 1.2, 0.24, 4.6], "800 to 850": [3.5, 0.253, 0.9, 0.19, 3.7], "850 to 900": [2.3, 0.236, 0.5, 0.14, 2.3], "900 to 950": [1.5, 0.169, 0.2, 0.08, 1.5], "950 to 1000": [0.3, 0.045, 0.0, 0.03, 0.6], "1000 to 1050": [0.1, 0.123, 0.0, null, 0.0]}}, "dielectric_response": {"method": "Perturbation theory in r²SCAN+rVV10 by our DFT code, on a shifted 2×2×2 mesh, with the ions' part from the harmonic modes at Γ. One soft mode can dominate that part in a cell, so these are medians over every cell.", "known_error": "These weren't themselves checked against measurements. In 356 oxide cells both constants were a median 2% above those of a method in VASP, whose static constant erred by about 25% against measured oxides. That one was 1.6 to 1.8 times too high for five of nine films with much La or Zr, and only 0.4 to 0.6 of the four highest measured constants, those of Nb₂O₅, SrTa₂O₆, LaLuO₃ and a bismuth borate.", "electronic_dielectric_constant": 3.75, "static_dielectric_constant": 15.1, "mean_born_charges_e": {"Al": 2.98, "O": -2.19, "Ta": 5.27, "Zr": 4.84}}, "run_times": ["r²SCAN+rVV10 relaxation, perturbation theory with a field and Allen–Feldman sums in our DFT code, 6 runs (99 to 101 atoms): 387 to 425 s each on 16 vCPUs (AMD EPYC)."]}